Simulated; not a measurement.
{"material": "amorphous La₀.₉Ga₀.₁O₁.₅ on SiGe", "family": "amorphous insulators on silicon, germanium and other cubic channels", "design": {"channel": "SiGe", "host": "La", "guest": "Ga", "share": 0.1, "nitrogen": 0}, "what": "one periodic stack of amorphous La₀.₉Ga₀.₁O₁.₅ and SiGe(001), with two interfaces", "formula": "Ga4La38Ge44O79Si44", "method": "A stack is periodic, with two abrupt interfaces on SiGe(001), and has no native oxide, interlayer, hydrogen or fixed charge. The insulator has just enough extra anions to take the electrons of the faces' cut bonds. The channel is an unstrained, ordered cell of eight atoms, and not a random alloy. The insulator was melted and quenched between the faces by the learned potential PET-MAD, with every mass set to 25 u, under restraints that keep the channel whole, its back bonds free of anions, the anions apart and the film unpolarised. Then r²SCAN relaxed it for up to about eight steps at one k-point, with the channel's inner planes held, and lined up the two sides by the potentials at their atoms. The insulator's edges are medians over 6 cells of the glass alone, which PET-MAD quenched and r²SCAN relaxed. They are from PBE0 with 1/ε∞ of exact exchange, in one snapshot of PET-MAD's zero-point and 300 K vibrations. The channel's edges are HSE06's at r²SCAN's lattice, with the valence edge raised as spin–orbit coupling raises r²SCAN's. The code is our DFT code, but for the channel's lattice and spin–orbit shift and the glass's ε∞, which are VASP's.", "check_against_measurements": {"summary": "This method failed its check, against internal photoemission from one group on 12 channels and photoemission from seven groups on silicon. Between channels, a change in the insulator's conduction edge over the channel's valence edge was 0.68 eV off (root mean square), where 0.5 was allowed and predicting no change gives 0.70. A change of insulator was 0.69 eV off for electrons, against 0.64, and 0.87 for holes, against 0.92. Without silica, both were about twice as far off as predicting no change. Against internal photoemission, the conduction edges of insulators other than silica lay 0.5 eV too low on silicon, on average, and 0.5 eV too high on germanium. Barriers for holes were 0.7 eV too high on average, and Al₂O₃'s and HfO₂'s on silicon 0.9 to 2.3 eV too high. Nine of the alloy channels weren't compared, SiGe among them. The channel's gap, which the barrier for electrons subtracts, is unchecked, as are the density, the permittivity and the bonds.", "properties": {}}, "caveats": ["The potential feels no long-range field, and it sets where the ions near the interface end up, and so the interface's dipole. Melting eight pairs again in r²SCAN moved their mean barriers by up to 0.7 eV, and the standard errors leave that out.", "A stack has a gap if r²SCAN gives it over 0.3 eV at its one k-point. The others are averaged in, and the mean is unsound if they are the majority.", "By our own rule, a cell is partly crystallised if its cations' strongest Bragg peak is over half a perfect crystal's. Glassy ones have 0.15 to 0.4 of it, and some lie between.", "The hybrid's gaps of these glasses can miss those of real films by about 2 eV either way. Silica's is 9.9 eV against a measured 8.9 (Afanas'ev and Stesmans, 2000)."], "this_stack": {"electron_barrier_ev": 2.16, "hole_barrier_ev": 2.169, "r2scan_gap_at_one_k_point_ev": 1.075}, "mean_of_all_stacks": {"electron_barrier_ev": 2.172, "hole_barrier_ev": 2.157, "percent_with_a_gap": 90.0}, "partly_crystallised": false, "strongest_bragg_peak_of_the_cations": 0.332, "mean_atom_of_the_channel_faces": {"bonds_to_insulator_anions": 2.0, "bonds_to_insulator_cations": 0.0, "bonds_along_the_face": 0.0, "share_with_under_four_bonds": 0.0}, "largest_force_left_ev_angstrom": 0.127, "quench_ps": 13.8, "structure_from_learned_potential": {"lattice_angstrom": [[11.106, 0.0, 0.0], [0.0, 11.106, 0.0], [0.0, 0.0, 32.189]], "sites_fractional": [["Si", 0.9859, 0.9729, 0.4372], ["Ge", 0.2696, 0.2602, 0.432], ["Si", 0.0264, 0.5138, 0.433], ["Ge", 0.2384, 0.7374, 0.4245], ["Si", 0.5143, 0.0214, 0.4306], ["Ge", 0.7276, 0.2312, 0.4334], ["Si", 0.4881, 0.4709, 0.4314], ["Ge", 0.7661, 0.7703, 0.4343], ["Si", 0.1225, 0.372, 0.3897], ["Ge", 0.3803, 0.1246, 0.3863], ["Si", 0.113, 0.8762, 0.3873], ["Ge", 0.389, 0.6191, 0.3884], ["Si", 0.6193, 0.367, 0.3868], ["Ge", 0.8828, 0.1194, 0.3937], ["Si", 0.623, 0.8796, 0.39], ["Ge", 0.8792, 0.6213, 0.3913], ["Si", 0.0014, 0.2463, 0.3474], ["Ge", 0.2444, 1.0, 0.3457], ["Si", 0.9987, 0.7463, 0.3451], ["Ge", 0.2484, 0.4992, 0.3458], ["Si", 0.5017, 0.248, 0.343], ["Ge", 0.7502, 0.0029, 0.3466], ["Si", 0.5069, 0.7511, 0.3461], ["Ge", 0.7462, 0.4999, 0.3467], ["Si", 0.1223, 0.125, 0.3019], ["Ge", 0.3778, 0.375, 0.3019], ["Si", 0.1223, 0.625, 0.3019], ["Ge", 0.3778, 0.875, 0.3019], ["Si", 0.6223, 0.125, 0.3019], ["Ge", 0.8778, 0.375, 0.3019], ["Si", 0.6223, 0.625, 0.3019], ["Ge", 0.8778, 0.875, 0.3019], ["Si", 0.0027, 0.0, 0.2588], ["Ge", 0.2472, 0.25, 0.2588], ["Si", 0.0027, 0.5, 0.2588], ["Ge", 0.2472, 0.75, 0.2588], ["Si", 0.5027, 0.0, 0.2588], ["Ge", 0.7472, 0.25, 0.2588], ["Si", 0.5027, 0.5, 0.2588], ["Ge", 0.7472, 0.75, 0.2588], ["Si", 0.1223, 0.375, 0.2156], ["Ge", 0.3778, 0.125, 0.2156], ["Si", 0.1223, 0.875, 0.2156], ["Ge", 0.3778, 0.625, 0.2156], ["Si", 0.6223, 0.375, 0.2156], ["Ge", 0.8778, 0.125, 0.2156], ["Si", 0.6223, 0.875, 0.2156], ["Ge", 0.8778, 0.625, 0.2156], ["Si", 0.0027, 0.25, 0.1725], ["Ge", 0.2472, 0.0, 0.1725], ["Si", 0.0027, 0.75, 0.1725], ["Ge", 0.2472, 0.5, 0.1725], ["Si", 0.5027, 0.25, 0.1725], ["Ge", 0.7472, 0.0, 0.1725], ["Si", 0.5027, 0.75, 0.1725], ["Ge", 0.7472, 0.5, 0.1725], ["Si", 0.1223, 0.125, 0.1294], ["Ge", 0.3778, 0.375, 0.1294], ["Si", 0.1223, 0.625, 0.1294], ["Ge", 0.3778, 0.875, 0.1294], ["Si", 0.6223, 0.125, 0.1294], ["Ge", 0.8778, 0.375, 0.1294], ["Si", 0.6223, 0.625, 0.1294], ["Ge", 0.8778, 0.875, 0.1294], ["Si", 0.003, 0.002, 0.0852], ["Ge", 0.2475, 0.25, 0.0841], ["Si", 1.0, 0.5033, 0.0872], ["Ge", 0.2544, 0.7452, 0.0858], ["Si", 0.4988, 0.0066, 0.0853], ["Ge", 0.7493, 0.2485, 0.085], ["Si", 0.5066, 0.4997, 0.084], ["Ge", 0.7479, 0.7489, 0.0846], ["Si", 0.1197, 0.3833, 0.0444], ["Ge", 0.3835, 0.1358, 0.0378], ["Si", 0.1276, 0.8742, 0.045], ["Ge", 0.3915, 0.6294, 0.0394], ["Si", 0.6297, 0.376, 0.0403], ["Ge", 0.8851, 0.1309, 0.0398], ["Si", 0.619, 0.8785, 0.044], ["Ge", 0.8826, 0.6246, 0.0411], ["Si", 0.9942, 0.2795, 0.998], ["Ge", 0.2655, 0.9816, 0.9995], ["Si", 0.0271, 0.7361, 0.0022], ["Ge", 0.2371, 0.5186, 0.0009], ["Si", 0.5296, 0.246, 0.9939], ["Ge", 0.7294, 0.0153, 0.0001], ["Si", 0.4958, 0.7765, 0.9958], ["Ge", 0.7738, 0.482, 0.9946], ["O", 0.3556, 0.2985, 0.7793], ["O", 0.9891, 0.6755, 0.7547], ["O", 0.7211, 0.6295, 0.6742], ["La", 0.3888, 0.1056, 0.6043], ["Ga", 0.1478, 0.9824, 0.7526], ["La", 0.5431, 0.639, 0.7101], ["O", 0.6882, 0.3317, 0.8782], ["O", 0.7284, 0.7902, 0.8555], ["La", 0.9475, 0.3394, 0.6577], ["O", 0.7716, 0.9787, 0.5605], ["O", 0.5273, 0.8036, 0.7591], ["O", 0.3964, 0.924, 0.5594], ["La", 0.0327, 0.0372, 0.6241], ["La", 0.2461, 0.2477, 0.7112], ["O", 0.0684, 0.9285, 0.7027], ["O", 0.2126, 0.4313, 0.6756], ["O", 0.0873, 0.7506, 0.5429], ["La", 0.6901, 0.29, 0.7969], ["O", 0.3173, 0.7242, 0.8824], ["O", 0.2995, 0.0528, 0.7481], ["O", 0.0713, 0.2162, 0.9619], ["O", 0.6495, 0.4027, 0.5534], ["O", 0.8841, 0.1585, 0.8958], ["O", 0.1268, 0.6388, 0.9838], ["La", 0.3285, 0.441, 0.6173], ["O", 0.2503, 0.1976, 0.4821], ["O", 0.5178, 0.8082, 0.6684], ["Ga", 0.9771, 0.2886, 0.7631], ["La", 0.3826, 0.1204, 0.8237], ["La", 0.8525, 0.0525, 0.7244], ["O", 0.5611, 0.5013, 0.4732], ["O", 0.8822, 0.8765, 0.4531], ["O", 0.891, 0.3695, 0.9768], ["La", 0.8964, 0.3804, 0.8939], ["O", 0.5728, 0.4047, 0.7352], ["O", 0.6168, 0.1207, 0.8308], ["La", 0.6777, 0.5528, 0.609], ["La", 0.1241, 0.2682, 0.5422], ["La", 0.319, 0.7568, 0.8036], ["O", 0.7638, 0.9678, 0.9484], ["O", 0.6257, 0.136, 0.9823], ["O", 0.8605, 0.9581, 0.7926], ["La", 0.0007, 0.0782, 0.8349], ["La", 0.8857, 0.811, 0.5381], ["Ga", 0.4553, 0.4319, 0.7752], ["O", 0.3559, 0.5596, 0.7635], ["O", 0.3016, 0.9554, 0.6527], ["O", 0.1943, 0.7091, 0.6515], ["O", 0.3414, 0.6076, 0.5671], ["O", 0.9607, 0.2279, 0.5863], ["O", 0.1787, 0.0813, 0.5687], ["O", 0.9792, 0.5468, 0.6669], ["O", 0.56, 0.4484, 0.8196], ["La", 0.1481, 0.6105, 0.9029], ["La", 0.6523, 0.9118, 0.8054], ["O", 0.5567, 0.1312, 0.5521], ["O", 0.962, 0.801, 0.9637], ["La", 0.5834, 0.9219, 0.5287], ["O", 0.6075, 0.7735, 0.5823], ["O", 0.4348, 0.9151, 0.8345], ["O", 0.8533, 0.2802, 0.7252], ["O", 0.9844, 0.4723, 0.4787], ["La", 0.7057, 0.9018, 0.6343], ["La", 0.6538, 0.1403, 0.902], ["O", 0.1338, 0.6143, 0.4404], ["La", 0.402, 0.7627, 0.6097], ["La", 0.9867, 0.0114, 0.939], ["La", 0.9707, 0.7567, 0.8215], ["La", 0.247, 0.9709, 0.5072], ["O", 0.1061, 0.3851, 0.7536], ["O", 0.3621, 0.3741, 0.8706], ["O", 0.4862, 0.5621, 0.642], ["O", 0.3791, 0.3795, 0.4488], ["O", 0.3827, 0.87, 0.9859], ["O", 0.2737, 0.7759, 0.4763], ["La", 0.1978, 0.4024, 0.823], ["La", 0.0415, 0.634, 0.6058], ["O", 0.7471, 0.2938, 0.4831], ["La", 0.609, 0.2548, 0.6842], ["O", 0.7345, 0.5285, 0.9438], ["O", 0.1945, 0.1786, 0.8524], ["O", 0.7302, 0.7297, 0.4866], ["La", 0.3994, 0.8911, 0.9072], ["O", 0.9879, 0.9094, 0.8794], ["O", 0.4459, 0.9679, 0.4706], ["O", 0.2703, 0.7907, 0.7313], ["O", 0.9221, 0.8193, 0.6194], ["O", 0.1327, 0.4623, 0.5718], ["O", 0.0478, 0.1293, 0.7612], ["O", 0.1346, 0.9024, 0.8023], ["O", 0.0535, 0.0149, 0.4784], ["La", 0.4736, 0.9608, 0.7114], ["O", 0.9349, 0.6196, 0.8852], ["O", 0.0897, 0.1883, 0.6669], ["O", 0.7424, 0.3454, 0.6353], ["O", 0.1015, 0.4053, 0.8874], ["O", 0.638, 0.1165, 0.7397], ["La", 0.8911, 0.7277, 0.6965], ["O", 0.2714, 0.468, 0.9509], ["La", 0.5294, 0.4621, 0.8908], ["La", 0.7534, 0.1919, 0.5811], ["La", 0.5022, 0.3009, 0.5159], ["O", 0.6105, 0.121, 0.4497], ["O", 0.343, 0.2913, 0.5642], ["La", 0.2663, 0.254, 0.9197], ["La", 0.7869, 0.7396, 0.9193], ["O", 0.7558, 0.8835, 0.705], ["O", 0.5557, 0.7529, 0.9509], ["O", 0.5673, 0.063, 0.6458], ["O", 0.4318, 0.1029, 0.896], ["O", 0.1539, 0.6182, 0.8278], ["O", 0.9081, 0.2978, 0.8155], ["Ga", 0.2088, 0.8484, 0.6823], ["La", 0.1618, 0.5801, 0.7213], ["O", 0.837, 0.0864, 0.6475], ["La", 0.7673, 0.503, 0.502], ["La", 0.2081, 0.602, 0.5164], ["O", 0.846, 0.6088, 0.5613], ["O", 0.4041, 0.2582, 0.6596], ["O", 0.2188, 0.003, 0.9471], ["O", 0.4946, 0.304, 0.9496]]}, "structure_after_r2scan": {"lattice_angstrom": [[11.106, 0.0, 0.0], [0.0, 11.106, 0.0], [0.0, 0.0, 32.189]], "sites_fractional": [["Si", 0.9838, 0.9751, 0.4353], ["Ge", 0.2688, 0.2624, 0.4317], ["Si", 0.024, 0.5138, 0.4326], ["Ge", 0.2345, 0.737, 0.4247], ["Si", 0.5111, 0.0222, 0.4301], ["Ge", 0.7238, 0.2321, 0.433], ["Si", 0.4866, 0.4718, 0.4306], ["Ge", 0.7665, 0.7718, 0.4336], ["Si", 0.1212, 0.3712, 0.3899], ["Ge", 0.3775, 0.1259, 0.386], ["Si", 0.1123, 0.8749, 0.3869], ["Ge", 0.3867, 0.6223, 0.3888], ["Si", 0.6172, 0.3667, 0.3862], ["Ge", 0.88, 0.123, 0.3934], ["Si", 0.6214, 0.8785, 0.3904], ["Ge", 0.8773, 0.6223, 0.3911], ["Si", 0.0006, 0.2469, 0.3468], ["Ge", 0.2437, 0.9985, 0.3452], ["Si", 0.9977, 0.7458, 0.3446], ["Ge", 0.2482, 0.4987, 0.346], ["Si", 0.5003, 0.2474, 0.3425], ["Ge", 0.7494, 0.0021, 0.3467], ["Si", 0.5056, 0.751, 0.3458], ["Ge", 0.7457, 0.499, 0.3463], ["Si", 0.1223, 0.125, 0.3019], ["Ge", 0.3778, 0.375, 0.3019], ["Si", 0.1223, 0.625, 0.3019], ["Ge", 0.3778, 0.875, 0.3019], ["Si", 0.6223, 0.125, 0.3019], ["Ge", 0.8778, 0.375, 0.3019], ["Si", 0.6223, 0.625, 0.3019], ["Ge", 0.8778, 0.875, 0.3019], ["Si", 0.0027, 0.0, 0.2588], ["Ge", 0.2472, 0.25, 0.2588], ["Si", 0.0027, 0.5, 0.2588], ["Ge", 0.2472, 0.75, 0.2588], ["Si", 0.5027, 0.0, 0.2588], ["Ge", 0.7472, 0.25, 0.2588], ["Si", 0.5027, 0.5, 0.2588], ["Ge", 0.7472, 0.75, 0.2588], ["Si", 0.1223, 0.375, 0.2156], ["Ge", 0.3778, 0.125, 0.2156], ["Si", 0.1223, 0.875, 0.2156], ["Ge", 0.3778, 0.625, 0.2156], ["Si", 0.6223, 0.375, 0.2156], ["Ge", 0.8778, 0.125, 0.2156], ["Si", 0.6223, 0.875, 0.2156], ["Ge", 0.8778, 0.625, 0.2156], ["Si", 0.0027, 0.25, 0.1725], ["Ge", 0.2472, 0.0, 0.1725], ["Si", 0.0027, 0.75, 0.1725], ["Ge", 0.2472, 0.5, 0.1725], ["Si", 0.5027, 0.25, 0.1725], ["Ge", 0.7472, 0.0, 0.1725], ["Si", 0.5027, 0.75, 0.1725], ["Ge", 0.7472, 0.5, 0.1725], ["Si", 0.1223, 0.125, 0.1294], ["Ge", 0.3778, 0.375, 0.1294], ["Si", 0.1223, 0.625, 0.1294], ["Ge", 0.3778, 0.875, 0.1294], ["Si", 0.6223, 0.125, 0.1294], ["Ge", 0.8778, 0.375, 0.1294], ["Si", 0.6223, 0.625, 0.1294], ["Ge", 0.8778, 0.875, 0.1294], ["Si", 0.002, 0.0017, 0.0858], ["Ge", 0.247, 0.2502, 0.0849], ["Si", 0.999, 0.503, 0.0876], ["Ge", 0.2545, 0.7451, 0.0862], ["Si", 0.4982, 0.0056, 0.0858], ["Ge", 0.7493, 0.248, 0.0855], ["Si", 0.5052, 0.5001, 0.0847], ["Ge", 0.7477, 0.7486, 0.0853], ["Si", 0.118, 0.3811, 0.0452], ["Ge", 0.3806, 0.1342, 0.0387], ["Si", 0.1247, 0.8724, 0.0459], ["Ge", 0.3894, 0.6274, 0.0395], ["Si", 0.6269, 0.3742, 0.0416], ["Ge", 0.8832, 0.1286, 0.0403], ["Si", 0.618, 0.8761, 0.0446], ["Ge", 0.8795, 0.6236, 0.0417], ["Si", 0.991, 0.2781, 0.9992], ["Ge", 0.2628, 0.9802, 0.0012], ["Si", 0.025, 0.7337, 0.0031], ["Ge", 0.2339, 0.5161, 0.002], ["Si", 0.5277, 0.2426, 0.9958], ["Ge", 0.7273, 0.0135, 0.0013], ["Si", 0.4923, 0.777, 0.9967], ["Ge", 0.7702, 0.4789, 0.9961], ["O", 0.3567, 0.2976, 0.7803], ["O", 0.9773, 0.6729, 0.7565], ["O", 0.7104, 0.6364, 0.6748], ["La", 0.3838, 0.1095, 0.6055], ["Ga", 0.141, 0.9867, 0.7532], ["La", 0.5305, 0.6418, 0.7104], ["O", 0.6887, 0.3278, 0.8804], ["O", 0.7357, 0.7828, 0.8547], ["La", 0.9445, 0.3406, 0.6596], ["O", 0.767, 0.9826, 0.5616], ["O", 0.5233, 0.8065, 0.7596], ["O", 0.3906, 0.9272, 0.5597], ["La", 0.0299, 0.0369, 0.6255], ["La", 0.241, 0.2493, 0.7128], ["O", 0.0657, 0.926, 0.7038], ["O", 0.1998, 0.4319, 0.6764], ["O", 0.0782, 0.7566, 0.544], ["La", 0.6868, 0.2878, 0.7975], ["O", 0.3054, 0.7302, 0.8836], ["O", 0.295, 0.0513, 0.7486], ["O", 0.0668, 0.2169, 0.9626], ["O", 0.6456, 0.4032, 0.5535], ["O", 0.8831, 0.1542, 0.8973], ["O", 0.1259, 0.6374, 0.9858], ["La", 0.3185, 0.4448, 0.6183], ["O", 0.2484, 0.2025, 0.4819], ["O", 0.5104, 0.8125, 0.6683], ["Ga", 0.974, 0.2894, 0.7651], ["La", 0.38, 0.1193, 0.8248], ["La", 0.8464, 0.057, 0.7252], ["O", 0.5601, 0.5029, 0.472], ["O", 0.8798, 0.8801, 0.4515], ["O", 0.8873, 0.3682, 0.9787], ["La", 0.8977, 0.3735, 0.8941], ["O", 0.5675, 0.4127, 0.7358], ["O", 0.6149, 0.117, 0.832], ["La", 0.6723, 0.5541, 0.6102], ["La", 0.1183, 0.2704, 0.5431], ["La", 0.3123, 0.7588, 0.804], ["O", 0.7619, 0.9653, 0.9501], ["O", 0.6246, 0.1346, 0.9841], ["O", 0.8561, 0.9613, 0.7938], ["La", 0.9969, 0.0755, 0.8355], ["La", 0.8759, 0.811, 0.5402], ["Ga", 0.4535, 0.4334, 0.7771], ["O", 0.3475, 0.5571, 0.7672], ["O", 0.2952, 0.9585, 0.6534], ["O", 0.1896, 0.7108, 0.6513], ["O", 0.3315, 0.6105, 0.5673], ["O", 0.9567, 0.2297, 0.5874], ["O", 0.1727, 0.0824, 0.5689], ["O", 0.9708, 0.5506, 0.6686], ["O", 0.5591, 0.4475, 0.8213], ["La", 0.1435, 0.6104, 0.9036], ["La", 0.6498, 0.9071, 0.8065], ["O", 0.5513, 0.134, 0.5521], ["O", 0.9616, 0.7963, 0.964], ["La", 0.5776, 0.9273, 0.5296], ["O", 0.6038, 0.7778, 0.5819], ["O", 0.4324, 0.9127, 0.8359], ["O", 0.8494, 0.2845, 0.7276], ["O", 0.9811, 0.4738, 0.4783], ["La", 0.7009, 0.9032, 0.6353], ["La", 0.6522, 0.1373, 0.9027], ["O", 0.1341, 0.6108, 0.4398], ["La", 0.3965, 0.7656, 0.6095], ["La", 0.9851, 0.0092, 0.9395], ["La", 0.9648, 0.7542, 0.8225], ["La", 0.2419, 0.9724, 0.5081], ["O", 0.1024, 0.3857, 0.7556], ["O", 0.3594, 0.3751, 0.872], ["O", 0.4785, 0.5638, 0.6422], ["O", 0.3771, 0.3816, 0.4477], ["O", 0.3785, 0.8686, 0.9878], ["O", 0.2656, 0.7772, 0.4764], ["La", 0.1994, 0.4059, 0.8232], ["La", 0.0353, 0.6365, 0.6077], ["O", 0.7448, 0.2943, 0.4823], ["La", 0.6016, 0.2623, 0.685], ["O", 0.7271, 0.5272, 0.9462], ["O", 0.1928, 0.1748, 0.8535], ["O", 0.7312, 0.7277, 0.4854], ["La", 0.3935, 0.8918, 0.9081], ["O", 0.9883, 0.9074, 0.8806], ["O", 0.4408, 0.9707, 0.47], ["O", 0.2707, 0.781, 0.7303], ["O", 0.9145, 0.8203, 0.6207], ["O", 0.1241, 0.4634, 0.5728], ["O", 0.0447, 0.1311, 0.7621], ["O", 0.1291, 0.9016, 0.8018], ["O", 0.0533, 0.0195, 0.4759], ["La", 0.4719, 0.9649, 0.7117], ["O", 0.9316, 0.6159, 0.8877], ["O", 0.0835, 0.1872, 0.6695], ["O", 0.738, 0.3489, 0.6364], ["O", 0.1006, 0.4038, 0.8878], ["O", 0.6332, 0.1251, 0.7408], ["La", 0.8811, 0.729, 0.6984], ["O", 0.2678, 0.4666, 0.9521], ["La", 0.5301, 0.4573, 0.8935], ["La", 0.7491, 0.1943, 0.5826], ["La", 0.4967, 0.3034, 0.5168], ["O", 0.6084, 0.1207, 0.4487], ["O", 0.3383, 0.2957, 0.5651], ["La", 0.2624, 0.2525, 0.92], ["La", 0.7856, 0.7348, 0.9196], ["O", 0.7464, 0.8879, 0.707], ["O", 0.5505, 0.7533, 0.9517], ["O", 0.5644, 0.0699, 0.6461], ["O", 0.4296, 0.1022, 0.8974], ["O", 0.1481, 0.6186, 0.8284], ["O", 0.9045, 0.2948, 0.8173], ["Ga", 0.2069, 0.8481, 0.6832], ["La", 0.1525, 0.5814, 0.7226], ["O", 0.8347, 0.0878, 0.6492], ["La", 0.7641, 0.5037, 0.5028], ["La", 0.1963, 0.6063, 0.5177], ["O", 0.8388, 0.6094, 0.562], ["O", 0.3954, 0.2617, 0.661], ["O", 0.2161, 0.0046, 0.9493], ["O", 0.4903, 0.3017, 0.9521]]}, "definitions": "The barrier for holes is the channel's valence edge less the insulator's, and that for electrons is the insulator's conduction edge less the channel's. By our own rule, the glass's valence edge passes over one filled level for every 20 anions, which in oxides usually puts it 0.2 to 0.7 eV under the highest, and with nitrogen can put it further. Its conduction edge passes over up to as many empty levels that are spread over fewer than ten atoms.", "run_times": ["r²SCAN and HSE06 on the channel's crystal in our DFT code (8 atoms): 40 s on 16 vCPUs (AMD EPYC).", "melt, quench and vibrations of the glass with PET-MAD, 6 runs (95 atoms): 1,772 to 2,278 s each on 4 vCPUs (AMD EPYC, Intel Xeon).", "r²SCAN relaxation of the glass in our DFT code, 6 runs (95 atoms): 140 to 1,035 s each on 16 vCPUs (AMD EPYC).", "levels of the glass in our DFT code, once with HSE06 and twice with dielectric-dependent PBE0, 6 runs (95 atoms): 300 to 562 s each on 16 vCPUs (AMD EPYC, Intel Xeon).", "melt and quench of the insulator on the channel with PET-MAD, 10 runs (209 atoms): 500 to 1,359 s each on 16 vCPUs (AMD EPYC, Intel Xeon).", "r²SCAN relaxation of the stack in our DFT code, 10 runs (209 atoms): 167 to 677 s each on 16 vCPUs (AMD EPYC, Intel Xeon)."]}